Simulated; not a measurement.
{"film": "RuAl", "face": "RuAl(110)", "precursor": "RuO4", "co_reactants": ["Al(N(CH3)2)3", "H2"], "about": "A calculated cycle of thermal atomic layer deposition (ALD), in growth on one face of the film itself, so it says nothing of nucleation on another material. Its values are calculated, and use a measurement only where they say so. The precursor and the process may never have been tried, and volatility wasn't calculated. * marks an adsorbed species, (g) a gas and (s) a solid. Formulas show which atoms are joined, and no multiple bonds.", "caveat": "In rev-vdW-DF2's tests of this slab with Cl, CO and an adatom, a finer k-mesh than the energies' moved an energy of adsorption by up to 0.007 eV (0.4%), a wider cell (where the site was the same) by 0.01 eV (0.6%), and more held layers by 0.05 eV (2.7%), where the percentages are of those energies' mean size. The clean slab has no moment in rev-vdW-DF2, but r²SCAN+rVV10 has a magnetic state that is 1 meV an atom lower, which isn't used.", "series": ["Thermal ALD on RuAl(110) with Al(N(CH3)2)3 and then H2, in which the metal's precursor changes", "Thermal ALD on RuAl(110) from RuO4, in which the co-reactant changes", "Thermal ALD from RuO4 and Al(N(CH3)2)3 and then H2, in which the film or its face changes"], "conditions": "RuO4 at 10 Pa for 2 s, then Al(N(CH3)2)3 at 100 Pa for 10 s, then H2 at 100 Pa for 10 s, each followed by 5 s in vacuum. Single Al(N(CH3)2)3 units are in equilibrium with larger molecules, which are taken to land as such units with no barrier.", "method": {"slab": "The slab was cut from the crystal at rev-vdW-DF2's lattice (a = 2.993 Å), and is 6.3 Å thick, with its lowest 50% of atoms held and Al and Ru outermost. In rev-vdW-DF2 its surface energy is 42% above that of the lowest face that was tried, (100), at chemical potentials midway between those of the film's equilibria with its two neighbouring solids.", "dft": "Plane-wave PAW DFT in our DFT code. Each adsorbed fragment and each step was calculated alone on a slab about 11 to 14 Å wide. Learned potentials proposed poses and paths, and rev-vdW-DF2 gave the structures and the adsorbates' harmonic vibrations. r²SCAN+rVV10, optB88-vdW and RPBE are single points on those. optB88-vdW is close kin to rev-vdW-DF2, so their agreement shows little. RPBE has no dispersion, and can leave a molecule unbound on those structures, which acts as a false barrier to its landing, so its kinetics means little for bulky precursors. r²SCAN+rVV10 would make this slab a magnet, so for states with a moment it ran without spin, and rev-vdW-DF2's change with spin was added. ", "network": "The steps were listed by rule: the loss of each ligand, the scissions of small fragments, chosen transfers of H and of ligands, and the ways to volatile products. A step outside that list may be faster. A metal complex or silane that any of our cycles doses is taken only in the pose in which it lands, even where a step makes it on the face. Some have a form that is lower by 0.2 to about 2 eV, so such a step can be far too slow. A larger ligand breaks down only by the one or two routes that a rough search with the learned potential PET-MAD found easiest, and takes H in one order. That choice matters: for one Ru precursor, adding other cycles' carbon fragments cut the growth 7 to 600 times, and the precursor's own deposition thousands of times. The co-reactant by itself runs on all this cycle's steps, which depend on the precursor's ligands, so its own deposit, and whether growth counts as self-limited, can differ greatly between cycles on one face.", "rates": "Harmonic transition-state theory, on the adsorbates' own modes less a saddle's lowest, with those under 50 cm⁻¹ raised to that, and ideal gases with their full entropy. There's no tunnelling, and equivalent paths count once. Diffusion and a molecule's landing in its adsorbed state are assumed to have no barrier. An atom joins or leaves a solid, with no barrier, as a bare adatom. On a flat face a lone one usually lies well above the solid, so the last ligand may leave more easily at a real step or island. A metal atom can also do so with one of the face's O, as at a kink, and in a further run with one halogen. Either can give etching, which may or may not be real. Where DFT's layers of a compound film's own elements, or of Al or Zn, gather into islands, atoms also pass straight between those and the solids, which can speed etching as well as growth, though a step's values are a lone adatom's. Other atoms first have to leave theirs.", "simulation": "Our own mean-field rate equations, with 15 sites a nm² and nothing fitted to measurements, ran from the clean face for up to 100 cycles. Residues can go on building up for thousands, so even a growth that isn't marked as still changing may later fall, or stop. By-products never return, one with a metal, Si or B but no C or H leaves no faster than its vapour pressure in that functional allows (where it isn't also a reactant, and the calculated solids and 100 Pa of O2 can make it up; RPBE's is often many powers of ten above the others', and can give false etching), and the face keeps its structure. In a cycle, residues stay on top and block the face, and a solid that their chemical potentials favour is only noted. The precursor was also run by itself, on the steps that all its cycles on this face share, and once more with its metal's carbides, nitrides, oxides and phosphides free to grow and one atomic layer of the film within reach. Any carbon of its own can also become graphite, with no barrier, in a third such run, and in no other. In those three its own O, and its N except on a nitride, are crowded as its other fragments are. No other solid has a surface of its own, so the model can miss the growth of an oxide that ends a real window. The cycles ended sooner only where they repeated exactly, or were very slow to integrate. Any others are marked as still changing if their deposit varied by over 5% plus 0.005 atoms a nm² in the last 30, unless they swing. A swing's mean can depend on the time steps. The metal and each calculated compound of the film's two elements can grow, with no barrier to nucleation or to mixing, though a bare metal atom reaches a compound only through its pure solid, and one atomic layer of the earlier film can react in each cycle, or in the whole of a reactant's run by itself. Many windows rest on that depth. Bare foreign adatoms that are under 1e-20 a site name no solid, unless the face also holds islands of them, or bare carbon chains.", "crowding": "A fragment's binding weakens as in DFT's layers of it, or of one with the same two or more atoms other than H, and steeply beyond the densest, which a small cell can make too sharp for a large ligand. Any other, and NH3, is raised by the layer's spreading pressure times its van der Waals footprint, and if it's volatile by at most its binding. Any attraction in DFT's layers is left out, unless single atoms gather into islands. A gas with a calculated vapour pressure counts as volatile above 1e-4 Pa, a sharp switch that can itself start or stop the growth. Only this cycle's own layers lend their curves, so another cycle on this face may crowd the same fragment differently. A molecule that may lie on top of the layer takes almost no room, so one that evaporates slowly can pile up past a layer. A metal complex's saddle is raised as its reactants are, and any other by the mean of its two sides. There are no hydrogen bonds between unlike species, so NH3 and H2O are hindered too much. In 5678 of our rev-vdW-DF2 calculations of a fragment or a saddle in a layer of another, made after this rule was chosen, the mean rise was 0.52 eV, and 0.80 eV by this rule, whose mean error was 0.50 eV (77% of the rises' mean size). 40% of those layers were of O, CO, Cl or F, and 75% on pure metals. A full layer can jam, since a step's products need their whole size in it, which can give a false lack of growth. Growth can be very sensitive to those sizes: making one residue 7% smaller cut one cycle's a hundredfold, and giving fragments that differ only in H their own sizes, in place of one, moved some onsets by over 200 K, in several functionals alike. The model also assumes that H crowds only H, that bare metal atoms crowd only each other, that a co-reactant's own O, N, halogen, Si, B, Al or Zn species crowd only each other (but for O beside a halide or oxide precursor), and that all the rest crowd each other. In DFT's layers those groups do crowd each other. The assumption stands in for a real layer's defects and for reactions on top of it, so the groups' amounts can add up to more than a real face holds. One further run has a single group. Where a layer was calculated in two cells, and its lone fragment binds more strongly in the wider one than in the narrower, that gain is left out, as is any smaller repulsion."}, "checks_against_measurements": ["This model missed our pass mark against published processes (70% of each outcome right, and temperatures within 50 K, better than guessing their median and 75% in order). So did an earlier version, whose cases guided its changes. It ran at its own doses, on flat faces, and is fitted to no case, but wasn't built blind to any. Growth counted, self-limited or not, at any temperature that the paper tried, unless one foreign solid stayed favoured. The figures are rev-vdW-DF2's. Its new cases are too few for a pass. Of 6 processes that grew the metal, it grew it in 3, but all of those are just old cases with one more dose. In 6 that grew an oxide or a nitride, it grew no metal, but nothing else either. For 7 precursors, its temperatures of decomposition were a mean 219 K from the published ones (42% of the absolute temperature; +162 K with its sign), or 120 K (23%; +40 K) if their carbon can become graphite, against 85 K for guessing their median. Many of the published ones are only upper bounds, and one is disputed. On the old cases, which are no test of the changes, it grew the metal in 19 of the 24 that did (RPBE in 4, and rev-vdW-DF2 in 2 if every adsorbate crowds every other), and wrongly in 3 of the 11 that didn't. It was off by 78 K (16%; +58 K) in 18 lowest reported temperatures of growth, against 47 K for guessing, and by 267 K (50%; +255 K) in 8 of decomposition, or 126 K (24%; +37 K) with graphite, against 86 K. Temperatures outside 50 to 650 °C count as those ends, and without graphite 9 of the 15 precursors didn't decompose below 650 °C. Most of the processes that grew the metal burn the ligands of Ru, Rh or Ir, and none confirms the model's growth from a chloride, or of a silicide or an aluminide.", "The model also missed our pass mark on published processes for Co, Cu, Ni, Pt, W and four nitrides, with no silicide or aluminide among them. They were listed beforehand, but the model was then changed after runs on closely related cycles, and a few weren't calculated. In rev-vdW-DF2 it grew the metal in 13 of 15 that did (7 if every adsorbate crowds every other, and 4 in RPBE), though two of those were only a Cu precursor's own decomposition. The count stayed at 13 until more of nitrogen's steps were added, which made it 14, but that came after these results had been seen, so the gain is no test. It grew the metal in just 2 of 12 more that had been set aside as poorer tests. It grew a conducting nitride in 2 of 10 that did, and only from 450 °C. Of 28 that gave an oxide, another nitride or nothing, it wrongly grew the conductor in 11 (4 with that crowding), and nothing in 14. With O₂ or O₃ as the only co-reactant, all 12 processes of Co, Cu, Ni and W really gave oxides, but it gave the metal in 7. It was off by a mean 122 K (23% of the absolute temperature; +89 K with its sign) in 11 lowest reported temperatures of growth, most of all on the nitrides, against 79 K for guessing their median. In 11 temperatures of decomposition, many only bounds and none on Cu or Ni, it was off by 264 K (51%; +264 K), or 135 K (26%; +84 K) with graphite, against 66 K. Those figures count as 650 °C the 2 that didn't grow below that, and the 7 that didn't decompose (1 with graphite).", "Against the tabulated enthalpies of 26 whole reactions of 12 precursors (halides, carbonyls and RuO₄), for each molecule of precursor, the mean absolute error was 1.57 eV (47% of the mean size) in rev-vdW-DF2, 1.59 (47%) in r²SCAN+rVV10, 1.94 (57%) in optB88-vdW and 1.76 (52%) in RPBE. Every one was too far uphill in every method, so the methods' spread doesn't show this error. VASP repeated three of them in all but RPBE, and was a further 0.05 to 0.36 eV uphill (2% to 13% of the error). In rev-vdW-DF2, 93 differences between them of over 0.3 eV (5.1 on average) were 15% off, and 95% had the right sign. So rev-vdW-DF2 missed our pass mark (0.5 eV and 15%). For 3 that burn two precursors' ligands, the mean absolute error was 5.53 eV (8.9% of the mean size) in rev-vdW-DF2, 4.46 (7.1%) in r²SCAN+rVV10, 5.67 (9.1%) in optB88-vdW and 4.88 (7.8%) in RPBE. So rev-vdW-DF2 missed our pass mark (the same).", "Against 15 barriers of small molecules on Ru, Rh, Ir and NiAl, derived from measurements (three are those of functionals that match molecular beams, one of them RPBE), the mean absolute error was 0.41 eV (46% of the mean size) in rev-vdW-DF2, 0.50 (55%) in r²SCAN+rVV10, 0.35 (39%) in optB88-vdW and 0.16 (18%) in RPBE. On average rev-vdW-DF2 put the 7 from the gas 0.56 eV (77%) too low, the 5 splittings on the surface 0.29 eV (31%) too low and the 3 recombinations 0.28 eV (22%) too high. In rev-vdW-DF2, 29 differences between them of over 0.2 eV (0.87 on average) were 58% off, and 86% had the right sign. So rev-vdW-DF2 missed our pass mark (0.2 eV and 25%, with differences under 50% off and 85% right in sign). RPBE met it. Trends between faces are barely tested. No measured case had a halogen, a precursor or a large ligand, or was on Mo or a silicide.", "Against 9 binding energies of H, O and small molecules on Ru, Rh and Ir, derived from measurements, the mean absolute error was 0.33 eV (29% of the mean size) in rev-vdW-DF2, 0.49 (43%) in r²SCAN+rVV10, 0.33 (29%) in optB88-vdW and 0.29 (25%) in RPBE. In rev-vdW-DF2, all of them were too strong. RPBE's error is mostly that of NH₃ and two alkanes, which it binds too weakly or not at all. In rev-vdW-DF2, 7 differences between them of over 0.2 eV (0.61 on average) were 25% off, and 100% had the right sign. So rev-vdW-DF2 missed our pass mark (0.2 eV and 25%, with differences under 50% off and 85% right in sign). Trends between faces are barely tested. No measured case had a halogen, a precursor or a large ligand, or was on Mo or a compound."], "this_network": {"fragments": 75, "steps": {"with a saddle": 120, "with no saddle on their lowest proposed path": 1, "with an estimated top": 2, "dropped, since a fragment of theirs falls apart by itself": 1}, "layers": 19}, "how_steps_are_given": "Each functional's list is the reaction energy and the barrier (electronic, in eV), and log10 of the rate constant per second at 200, 300 and 400 °C. All are for the bare face, and count from reactants that lie apart, so crowding changes them. A rate is the constant times each reactant's coverage, and a landing's is for one site at its dose's pressure. The bonds and the prefactor are rev-vdW-DF2's, and the prefactor goes with the electronic barrier at 300 °C. The lists of fastest steps rank only scissions, chosen transfers and desorption, and not additions or most other reverse steps, which may be faster.", "cycle": {"simulation": "rev-vdW-DF2's at 275 °C", "outcome": "self-limited growth, off the film's composition, with solid Al2O3 favoured", "its last cycle's balance for each Ru atom, to two figures, without traces but with side reactions, which an endless supply of gas can make huge": "0.08 [Al(N(CH3)2)3]2(g) + RuO4(g) + 3.3 H2(g) → 0.15 RuAl(s) + 0.85 Ru(s) + 0.27 CH3NCH2(g) + 0.15 HCN(g) + 0.16 CO(g) + 3.8 H2O(g)", "route": "One closed route along that cycle's net flows, for one unit of Ru. Others run beside it, so its net reaction needn't be the balance. On balance this route takes up no Al(N(CH3)2)3.", "net": {"reaction": "RuO4(g) + 4 H2(g) → Ru(s) + 4 H2O(g)", "electronic energy, and free energy at 200, 300 and 400 °C with each gas at 1 bar, in eV": {"rev-vdW-DF2": [-6.41, -5.45, -5.4, -5.34], "r²SCAN+rVV10": [-7.19, -6.22, -6.18, -6.12], "optB88-vdW": [-6.09, -5.13, -5.08, -5.02], "RPBE": [-5.98, -5.02, -4.97, -4.91]}, "agreement": "The functionals agree on the sign at 300 °C, where they differ by up to 1.21 eV, or 22% of its mean size.", "by_other_methods": {"about": "Enthalpy at 298 K, partly from measurement. The gases and the solid's free atoms are in each method, in Gaussians, with rev-vdW-DF2's vibrations. The atoms condense by their elements' measured enthalpies of sublimation (CRC Handbook, 2000), and a compound forms from its elements in rev-vdW-DF2. It has no spin–orbit coupling, whose lowering of a heavy atom would put deposition further downhill. No rate or simulation uses it. Against the tabulated enthalpies of 12 reductions of gaseous halides and oxides by H₂, the mean absolute error was 0.46 eV (20% of the mean size) in ωB97M-V, 0.55 (23%) in ωB97M(2) and 0.35 (15%) in CCSD(T). So ωB97M-V missed our pass mark (0.5 eV and 15%). On the 26 reactions by which the slabs' methods were checked, the mean absolute error was 0.72 eV (21% of the mean size) in ωB97M-V, 0.85 (25%) in ωB97M(2) and 0.32 (9.4%) in CCSD(T). On the 3 that burn ligands, the mean absolute error was 1.68 eV (2.7% of the mean size) in ωB97M-V, 1.68 (2.7%) in ωB97M(2) and 0.32 (2.1%) in CCSD(T) (on the 1 that gave a value). No scored case had Rh or Ir.", "enthalpy_at_25_°C_eV": {"CCSD(T)": -7.99, "ωB97M-V": -9.75, "ωB97M(2)": -7.31}}}, "doses": [{"dose": "RuO4", "sum": "RuO4(g) → Ru(s) + 4 O*", "steps": [{"step": "RuO4(g) → RuO4*", "rev-vdW-DF2": [-6.36, 0.0, 3.8, 3.8, 3.7], "r²SCAN+rVV10": [-7.05, 0.0, 3.8, 3.8, 3.7], "optB88-vdW": [-6.66, 0.0, 3.8, 3.8, 3.7], "RPBE": [-4.11, 0.0, 3.8, 3.8, 3.7]}, {"step": "RuO4* → RuO3* + O*, with no saddle by assumption", "note": "Many starts of RuO4* fell apart as they relaxed on the learned potential PET-MAD, so the simulation lets it split and rejoin with no saddle, beside any path that has one. DFT didn't test that.", "reaction_energy_eV": {"rev-vdW-DF2": -0.13, "r²SCAN+rVV10": -0.18, "optB88-vdW": 0.01, "RPBE": -0.53}}, {"step": "RuO3* → RuO2* + O*", "note": "Its lowest proposed path had no saddle. Any further barrier is the height of a pose on that path over the lowest one.", "rev-vdW-DF2": [-0.71, 8.4, 9.1, 9.6], "r²SCAN+rVV10": [-0.92, 0.09, 11.4, 11.5, 11.6], "optB88-vdW": [-0.73, 0.35, 8.6, 9.2, 9.7], "RPBE": [-0.35, 0.61, 5.9, 7.0, 7.7], "log10_prefactor": 12.3}, {"step": "RuO2* → RuO* + O*", "rev-vdW-DF2": [-0.22, 0.32, 9.8, 10.4, 10.8], "r²SCAN+rVV10": [-0.18, 0.42, 8.8, 9.5, 10.1], "optB88-vdW": [-0.14, 0.3, 9.9, 10.5, 10.9], "RPBE": [-0.54, 0.14, 11.7, 12.0, 12.2], "bonds_at_the_saddle": "Ru–O 3.00 Å", "log10_prefactor": 13.2}, {"step": "RuO* → Ru(s) + O*, as at a kink, with no saddle by assumption", "reaction_energy_eV": {"rev-vdW-DF2": -2.07, "r²SCAN+rVV10": -2.3, "optB88-vdW": -2.05, "RPBE": -1.58}}]}, {"dose": "H2", "sum": "4 H2(g) + 4 O* → 4 H2O(g)", "steps": [{"step": "H2(g) → H2*", "times": "4", "rev-vdW-DF2": [-0.78, 0.0, 5.8, 5.7, 5.7], "r²SCAN+rVV10": [-0.94, 0.0, 5.8, 5.7, 5.7], "optB88-vdW": [-0.69, 0.0, 5.8, 5.7, 5.7], "RPBE": [-0.56, 0.0, 5.8, 5.7, 5.7]}, {"step": "H2* → 2 H*, with no saddle by assumption", "times": "4", "note": "Many starts of H2* fell apart as they relaxed on the learned potential PET-MAD, so the simulation lets it split and rejoin with no saddle, beside any path that has one. DFT didn't test that.", "reaction_energy_eV": {"rev-vdW-DF2": -0.52, "r²SCAN+rVV10": -0.66, "optB88-vdW": -0.5, "RPBE": -0.49}}, {"step": "H* + O* → OH*", "times": "8", "rev-vdW-DF2": [0.62, 1.42, -1.4, 1.2, 3.0], "r²SCAN+rVV10": [0.8, 1.7, -4.4, -1.3, 0.9], "optB88-vdW": [0.59, 1.41, -1.3, 1.3, 3.1], "RPBE": [0.53, 1.4, -1.2, 1.4, 3.2], "bonds_at_the_saddle": "O–H 1.39 Å", "log10_prefactor": 13.7}, {"step": "2 OH* → H2O* + O*", "times": "4", "rev-vdW-DF2": [0.3, 0.6, 6.7, 7.7, 8.3], "r²SCAN+rVV10": [0.21, 0.52, 7.6, 8.4, 8.9], "optB88-vdW": [0.34, 0.64, 6.4, 7.4, 8.1], "RPBE": [0.1, 0.58, 7.0, 7.9, 8.5], "bonds_at_the_saddle": "O–H 1.19 Å, H–O 1.27 Å", "log10_prefactor": 13.0}, {"step": "H2O* → H2O(g)", "times": "4", "rev-vdW-DF2": [0.54, 0.54, 9.8, 10.6, 11.1], "r²SCAN+rVV10": [0.66, 0.66, 8.5, 9.5, 10.2], "optB88-vdW": [0.53, 0.53, 9.8, 10.6, 11.1], "RPBE": [0.18, 0.18, 13.0, 13.1, 13.1], "log10_prefactor": 15.3}]}]}, "competing_reactions": {"fastest_steps_of_each_reactant_and_ligand": {"RuO4*": [{"step": "RuO4* → RuO3* + O*, with no saddle by assumption", "values": "as above"}, {"step": "RuO4* → RuO3* + O*", "note": "In DFT further bonds parted beyond its top.", "rev-vdW-DF2": [-0.13, 0.34, 10.1, 10.7, 11.2], "r²SCAN+rVV10": [-0.18, 0.35, 9.9, 10.6, 11.0], "optB88-vdW": [0.01, 0.3, 10.4, 11.0, 11.4], "RPBE": [-0.53, 0.25, 11.0, 11.4, 11.8], "bonds_at_the_saddle": "Ru–O 2.59 Å", "log10_prefactor": 13.7}, {"step": "RuO4* → RuO4(g)", "rev-vdW-DF2": [6.36, 6.36, -49.8, -38.1, -29.9], "r²SCAN+rVV10": [7.05, 7.05, -57.2, -44.2, -35.1], "optB88-vdW": [6.66, 6.66, -53.0, -40.7, -32.1], "RPBE": [4.11, 4.11, -25.9, -18.3, -13.1], "log10_prefactor": 17.8}], "Al(N(CH3)2)3*": [{"step": "Al(N(CH3)2)3* → Al(N(CH3)2)2* + N(CH3)2*", "rev-vdW-DF2": [0.28, 0.59, 7.0, 8.1, 8.9], "r²SCAN+rVV10": [0.33, 0.61, 6.7, 7.9, 8.8], "optB88-vdW": [0.34, 0.57, 7.2, 8.3, 9.1], "RPBE": [0.27, 0.41, 8.9, 9.7, 10.3], "bonds_at_the_saddle": "Al–N 2.25 Å", "log10_prefactor": 13.3}, {"step": "Al(N(CH3)2)3* → Al(N(CH3)2)3(g)", "rev-vdW-DF2": [2.96, 2.96, -11.1, -5.6, -1.8], "r²SCAN+rVV10": [3.32, 3.32, -14.9, -8.8, -4.5], "optB88-vdW": [2.93, 2.93, -10.8, -5.4, -1.6], "RPBE": [0.65, 0.65, 13.0, 13.1, 13.1], "log10_prefactor": 20.4}], "H2*": [{"step": "H2* → 2 H*", "rev-vdW-DF2": [-0.52, 0.02, 13.0, 13.1, 13.1], "r²SCAN+rVV10": [-0.66, 0.01, 13.0, 13.1, 13.1], "optB88-vdW": [-0.5, 0.03, 13.0, 13.1, 13.1], "RPBE": [-0.49, 0.02, 13.0, 13.1, 13.1], "bonds_at_the_saddle": "H–H 1.18 Å", "log10_prefactor": 13.2}, {"step": "H2* → H2(g)", "rev-vdW-DF2": [0.78, 0.78, 6.4, 7.8, 8.7], "r²SCAN+rVV10": [0.94, 0.94, 4.7, 6.4, 7.5], "optB88-vdW": [0.69, 0.69, 7.4, 8.6, 9.4], "RPBE": [0.56, 0.56, 8.7, 9.7, 10.4], "log10_prefactor": 14.7}, {"step": "H2* + O* → OH* + H*", "note": "Its top is the highest of several saddles.", "rev-vdW-DF2": [0.1, -1.2, 1.3, 3.0], "r²SCAN+rVV10": [0.14, 1.59, -3.5, -0.6, 1.4], "optB88-vdW": [0.09, 1.35, -1.0, 1.4, 3.1], "RPBE": [0.04, -1.2, 1.2, 2.9], "bonds_at_the_saddle": "H–H 1.11 Å, H–O 1.28 Å", "log10_prefactor": 13.3}], "N(CH3)2*": [{"step": "N(CH3)2* → CH3NCH2* + H*", "rev-vdW-DF2": [-0.7, 0.27, 10.9, 11.3, 11.5], "r²SCAN+rVV10": [-0.88, 0.25, 11.2, 11.5, 11.7], "optB88-vdW": [-0.55, 10.0, 10.5, 10.9], "RPBE": [-0.59, 0.33, 10.3, 10.7, 11.0], "bonds_at_the_saddle": "C–H 1.50 Å", "log10_prefactor": 13.7}]}, "the_precursor_alone": {"about": "One dose and purge of the precursor on the clean face at 400 °C, in rev-vdW-DF2's simulation.", "gases_given_off_less_taken_up_per_nm2": {"RuO4(g)": -5.4, "RuO3(g)": 0.018}, "left_on_each_nm2": {"O*": 16, "AlO*": 5.5, "Al*": 0.14}, "one_of_its_routes": "RuO4(g) → Ru(s) + 4 O*", "steps": [{"step": "RuO4(g) → RuO4*", "values": "as above"}, {"step": "RuO4* → RuO3* + O*, with no saddle by assumption", "values": "as above"}, {"step": "RuO3* → RuO2* + O*", "values": "as above"}, {"step": "RuO2* → RuO* + O*", "values": "as above"}, {"step": "RuO* → Ru(s) + O*, as at a kink, with no saddle by assumption", "values": "as above"}]}, "by_thermodynamics": {"about": "Each reactant's most favourable overall reaction by itself or with the film, whatever its rate, among the calculated solids and this network's gases, by rev-vdW-DF2's free energy at 300 °C.", "RuO4": {"reaction": "8/3 RuAl(s) + RuO4(g) → 4/3 Al2O3(s) + 11/3 Ru(s)", "electronic energy, and free energy at 200, 300 and 400 °C with each gas at 1 bar, in eV": {"rev-vdW-DF2": [-14.75, -13.43, -13.17, -12.92], "r²SCAN+rVV10": [-15.98, -14.67, -14.41, -14.16], "optB88-vdW": [-15.32, -14.0, -13.75, -13.49], "RPBE": [-11.59, -10.28, -10.02, -9.76]}, "agreement": "The functionals agree on the sign at 300 °C, where they differ by up to 4.39 eV, or 34% of its mean size."}, "Al(N(CH3)2)3": {"reaction": "4 RuAl(s) + [Al(N(CH3)2)3]2(g) → 6 AlN(s) + 4 Ru(s) + 3 C(s) + 9 CH4(g)", "electronic energy, and free energy at 200, 300 and 400 °C with each gas at 1 bar, in eV": {"rev-vdW-DF2": [-13.65, -18.98, -19.92, -20.84], "r²SCAN+rVV10": [-14.42, -19.75, -20.69, -21.61], "optB88-vdW": [-14.43, -19.76, -20.7, -21.62], "RPBE": [-12.83, -18.16, -19.1, -20.02]}, "agreement": "The functionals agree on the sign at 300 °C, where they differ by up to 1.60 eV, or 8% of its mean size."}, "H2": "none"}, "decomposition_in_the_gas": {"method": "Single points in Gaussian bases in our DFT code, on PBE0-D3(BJ) structures, for the single steps that a search with the learned potential OrbMol-v2 found likeliest. Saddles have transition-state theory's rates, and bonds that break without one a ceiling, from rejoining at every collision. The rates are for 10 Pa of the vapour in 100 Pa of N2, and are forward ones alone, so less is lost where the products rejoin. Surfaces, chains and routes of several steps aren't counted, and can be far faster. Against 5 measured rates of silanes' and aluminium alkyls' eliminations at high pressure, the rates were off by a mean factor of 18.1 in ωB97M-V, 19.8 in PBE0-D3(BJ) and 86.0 in r²SCAN-D4. As free-energy barriers, in ωB97M-V, 8 differences between them of over 0.2 eV (0.68 on average) were 29% off, and 100% had the right sign. So ωB97M-V missed our pass mark (tenfold, with differences under 50% off and 85% right in sign). No transition metal's rate was checked, nor the slowing at low pressure. These rates aren't in the simulation.", "RuO4": {"fastest_at_400_°C": "RuO4 → RuO3 + O", "doubts": ["Some of these results are doubtful; see the notes after them."], "log10 of a ceiling on the calculated channels' forward rate per second at 200, 300 and 400 °C": {"ωB97M-V": [-20.2, -14.3, -10.3], "PBE0-D3(BJ)": [-25.2, -18.4, -13.7], "r²SCAN-D4": [-33.4, -25.1, -19.3], "ωB97M(2)": [-27.5, -20.3, -15.3], "CCSD(T)": [-25.0, -18.2, -13.6]}, "notes_on_the_results": {"doubts": ["The total lacks RuO4 → RuO2 + O2, which has no rate but may be faster."]}}, "Al(N(CH3)2)3": {"fastest_at_400_°C": "Al(N(CH3)2)3 → AlH(N(CH3)2)2 + CH3NCH2", "doubts": ["These are the rates of the route through single Al(N(CH3)2)3 alone, and neither the vapour's rate nor a ceiling on it: at 300 °C it's mostly oligomers, which may decompose far faster by themselves.", "Some of these results are doubtful; see the notes after them."], "log10 of the calculated channels' forward rate per second at 200, 300 and 400 °C": {"ωB97M-V": [-10.5, -5.0, -1.2], "PBE0-D3(BJ)": [-9.6, -4.3, -0.5], "r²SCAN-D4": [-8.3, -3.2, 0.4], "ωB97M(2)": [-10.5, -5.0, -1.2], "CCSD(T)": [-10.8, -5.3, -1.4]}, "notes_on_the_results": {"doubts": ["The splitting of Al2(N(CH3)2)6 isn't counted as decomposition. In ωB97M-V, under 0.1% of the formula units in 10 Pa are single Al(N(CH3)2)3 at 100 °C, and 16.8% at 400 °C. The total lacks their reactions with each other, and the oligomers' own channels."]}}, "H2": {"fastest_at_400_°C": "H2 → 2 H", "log10 of a ceiling on the calculated channels' forward rate per second at 200, 300 and 400 °C": {"ωB97M-V": [-39.8, -31.6, -25.8], "PBE0-D3(BJ)": [-38.0, -30.1, -24.5], "r²SCAN-D4": [-39.4, -31.3, -25.6], "ωB97M(2)": [-39.8, -31.6, -25.8], "CCSD(T)": [-40.2, -31.9, -26.1]}}}}, "simulated_growth": {"about": "Simulated every 25 °C. Growth is the metal's atoms a nm² in the last cycle, and counts from 0.15. It's unlimited, as in chemical vapour deposition, if it's over 30 or if a dose of the precursor by itself still deposits over a quarter as much after 200 to 1,900 s of it, on the shared steps, which lack any traps or routes that this cycle's add. That deposit may then still be changing, by tenfold or more. What one reactant deposits otherwise is named at about that share, and etching is a net loss of the metal. Such rates assume an endless supply of gas. Self-limited growth needn't be saturated, since the cycle may clear the residues that stop a reactant by itself. A window is where growth is self-limited, the metal's share of the deposit is within 9 at.% of the film's, the precursor doesn't go on depositing with its residues, and no foreign solid is named. One is named only if it's favoured at the end of every dose (in unlimited growth, of the precursor's), among the elements and the incomplete set of compounds, nearly all binary, that were calculated. The face also has to hold over one atom a nm² of each of its foreign elements, even if only in whole ligands, so a solid may be favoured within a window too. Of several, the one that gains most for each of its atoms is named, though another may be more stable. All four functionals put every checked deposition from a halide, a carbonyl or RuO4 too far uphill, by about half of its enthalpy's mean size, so a lack of growth, or etching, may be false even where they agree.", "doubt": "RuO3 leaves as fast as its vapour pressure in the model allows at 425 to 450 °C in rev-vdW-DF2; 625 to 650 °C in r²SCAN+rVV10; 450 to 475 and 525 °C in optB88-vdW. That rate is an upper bound, and the pressure can be several powers of ten off, so any etching, onset or end of growth there is unsure. Near or below the simulated amounts of O*, DFT's layers rebuild the face or react, so their saturation is unsure, and a real face may go on reacting.", "rev-vdW-DF2": {"outcomes": {"50 to 125 °C": "no growth of RuAl, with solid Al2O3 favoured", "150 to 450 °C": "self-limited growth, off the film's composition, with solid Al2O3 favoured", "475 °C": "growth, off the film's composition, with solid Al2O3 favoured; the co-reactant by itself, from the clean face, goes on depositing its own metal", "500 to 650 °C": "growth, off the film's composition; the co-reactant by itself, from the clean face, goes on depositing its own metal"}, "°C": [100, 150, 200, 250, 300, 350, 400], "Ru in a cycle": [0, 0.58, 1.2, 1.4, 1.5, 2.1, 2.8], "Al in a cycle": [0, 0, 0.029, 0.15, 0.014, 0.088, 0.046], "Ru from the precursor alone": [0, 0, 0.016, 0, 0, 0, 0], "at_125_°C_where_the_cycles_give_no_growth": {"left_on_each_nm2": {"H*": 5.7, "AlO*": 5.5, "RuO4*": 4.8, "O*": 0.72}, "most_limiting_step": "RuO4* + H* → RuO3(OH)*, in the dose and purge of H2. Its barrier on the bare face is 1.57 eV. Made ten times faster both ways, it raises the growth a few cycles later from 0.01 to 0.042, the most of 9 tried that pile up no residue. Over the last 20 of 200 more cycles the mean growth is 0.042 with that haste, and 0.01 without."}}, "r²SCAN+rVV10": {"outcomes": {"50 to 175 °C": "no growth of RuAl, with solid Al2O3 favoured", "200 to 475 °C": "self-limited growth, off the film's composition, with solid Al2O3 favoured", "500 to 525 °C": "self-limited growth, off the film's composition", "550 to 650 °C": "growth, off the film's composition; the co-reactant by itself, from the clean face, goes on depositing its own metal"}, "°C": [100, 150, 200, 250, 300, 350, 400], "Ru in a cycle": [0, 0, 0.3, 1.7, 2.5, 2.9, 3.3], "Al in a cycle": [0, 0, 0, 0, 0, 0, 0.007], "Ru from the precursor alone": [0, 0, 0, 0, 0, 0, 0], "at_175_°C_where_the_cycles_give_no_growth": {"left_on_each_nm2": {"O*": 16, "H*": 7.8, "AlO*": 5.4}, "most_limiting_step": "H* + O* → OH*, in the dose and purge of H2. Its barrier on the bare face is 1.70 eV. Made ten times faster both ways, it raises the growth a few cycles later from 0.067 to 0.56, the most of 7 tried that pile up no residue. Over the last 20 of 200 more cycles the mean growth is 0.56 with that haste, and 0.067 without."}}, "optB88-vdW": {"outcomes": {"50 to 175 °C": "no growth of RuAl, with solid Al2O3 favoured", "200 to 450 °C": "self-limited growth, off the film's composition, with solid Al2O3 favoured", "475 to 575 °C": "growth, off the film's composition, with solid Al2O3 favoured; the co-reactant by itself, from the clean face, goes on depositing its own metal", "600 to 650 °C": "growth, off the film's composition; the co-reactant by itself, from the clean face, goes on depositing its own metal"}, "°C": [100, 150, 200, 250, 300, 350, 400], "Ru in a cycle": [0, 0.074, 0.22, 0.69, 1.1, 1.2, 1.4], "Al in a cycle": [0, 0, 0, 0, 0.018, 0.066, 0.058], "Ru from the precursor alone": [0, 0, 0, 0, 0, 0, 0], "at_175_°C_where_the_cycles_give_no_growth": {"left_on_each_nm2": {"O*": 16, "AlO*": 5.5}, "most_limiting_step": "2 OH* → H2O* + O*, in the dose and purge of H2. Its barrier on the bare face is 0.64 eV. Made ten times faster both ways, it raises the growth a few cycles later from 0.12 to 0.47, the most of 7 tried that pile up no residue. Over the last 20 of 200 more cycles the mean growth is 0.47 with that haste, and 0.12 without."}}, "RPBE": {"outcomes": {"50 to 225 °C": "no growth of RuAl, with solid Al2O3 favoured", "250 to 500 °C": "self-limited growth, off the film's composition, with solid Al2O3 favoured", "525 to 650 °C": "self-limited growth, off the film's composition"}, "°C": [100, 150, 200, 250, 300, 350, 400], "Ru in a cycle": [0, 0, 0.12, 0.17, 0.3, 0.74, 1.4], "Al in a cycle": [0, 0, 0, 0, 0, 0, 0], "Ru from the precursor alone": [0, 0, 0, 0, 0, 0, 0], "still_changing_in_the_last_cycle": "200 to 325 °C", "earlier_cycles_that_did_grow_where_the_last_doesn't,_if_ten_or_more": {"200 °C": 75, "225 °C": 78}, "at_225_°C_where_the_cycles_give_no_growth": {"left_on_each_nm2": {"O*": 12}, "most_limiting_step": "2 OH* → H2O* + O*, in the dose and purge of H2. Its barrier on the bare face is 0.58 eV. Made ten times faster both ways, it raises the growth a few cycles later from 0.11 to 0.27, the most of 8 tried that pile up no residue. Over the last 20 of 200 more cycles the mean growth is 0.17 with that haste, and 0.057 without."}}, "rev-vdW-DF2, if every adsorbate crowds every other": {"50 to 200 °C": "no growth of RuAl, with solid Al2O3 favoured", "225 to 500 °C": "self-limited growth, off the film's composition, with solid Al2O3 favoured", "525 to 650 °C": "self-limited growth, off the film's composition"}}, "one_simulated_cycle": {"about": "Cycle 100 of rev-vdW-DF2's simulation at 275 °C, on each nm². Only the largest amounts are given.", "doses": [{"dose": "RuO4", "gases_given_off_less_taken_up": {"RuO4(g)": -1.5, "CO(g)": 0.049}, "left_after_its_purge": {"O*": 16, "AlO*": 3.1, "N*": 1.1, "CN*": 0.069}, "change_in_solids": {"Ru(s)": 3.5, "RuAl(s)": -2.0}}, {"dose": "Al(N(CH3)2)3", "gases_given_off_less_taken_up": {"[Al(N(CH3)2)3]2(g)": -0.12, "Al(N(CH3)2)3(g)": 0.024}, "left_after_its_purge": {"O*": 16, "AlO*": 3.1, "N*": 1.1, "Al(N(CH3)2)3*": 0.22, "CN*": 0.069}, "change_in_solids": {}}, {"dose": "H2", "gases_given_off_less_taken_up": {"H2O(g)": 5.9, "H2(g)": -5.1, "CH3NCH2(g)": 0.41, "HCN(g)": 0.23, "CO(g)": 0.19, "CO2(g)": 0.016, "CH4(g)": 0.011}, "left_after_its_purge": {"O*": 12, "N*": 1.1, "AlO*": 1.1, "CN*": 0.071}, "change_in_solids": {"Ru(s)": -2.2, "RuAl(s)": 2.2}}], "atoms_still_piling_up_in_each_cycle": {"N": 0.014}}, "simulated_window_up_to_400_°C": {"rev-vdW-DF2": "none", "r²SCAN+rVV10": "none", "optB88-vdW": "none", "RPBE": "none", "agreement": "No functional has one.", "rev-vdW-DF2, if every adsorbate crowds every other": "none", "self-limited growth, without the window's other conditions": {"rev-vdW-DF2": "150 to 400 °C", "r²SCAN+rVV10": "200 to 400 °C", "optB88-vdW": "200 to 400 °C", "RPBE": "250 to 400 °C"}}}